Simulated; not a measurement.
{"formula": "Cs3GeF7", "space_group": "P4/mbm", "property": "lattice thermal conductivity", "of": {"temperature_K": 300}, "method": {"name": "the phonons' Boltzmann equation with three-phonon, four-phonon and isotope scattering, and wave-like tunnelling between branches, on forces from r²SCAN", "program": "The DFT code, phono3py 4.13 and FourPhonon 1.3, with our own scripts for the force constants", "known_error": "In our tests near 300 K, some in PBEsol, crystals that were too anharmonic for this method or had imaginary modes came out at 0.3 to 4 times the measured value."}, "notes": ["An element's sites are numbered in the order in which the structure lists them.", "Wavevectors q are in the reciprocal axes of the conventional cell.", "The remaining notes are on the crystal's structure and ground state.", "The gap of a halide in r²SCAN is typically 25 to 35% too narrow, by our tests."], "caution": "Some of these results are doubtful; see the notes after them.", "structure": {"cell": {"a": 8.349, "c": 6.26}, "sites": [["Cs", "2a", 0, 0, 0], ["Cs", "4h", 0.1924, 0.6924, 0.5], ["Ge", "2d", 0, 0.5, 0], ["F", "2b", 0, 0, 0.5], ["F", "4g", 0.1527, 0.6527, 0], ["F", "8k", 0.3924, 0.8924, 0.2054]], "relaxed_in": "r²SCAN", "starting_structure": "a measured one from the Crystallography Open Database"}, "values": {"conductivity_W_per_m_K": null}, "ground_state": {"method": "r²SCAN", "program": "dft", "energy_above_hull_meV_per_atom": 0, "magnetic_order": "none"}, "notes_on_the_results": {"notes": ["The conductivity isn't settled, since at 300 K the calculated widths of its phonons are on average 20.3% of their frequencies, counting none as over 100%, and we trust this perturbation theory only up to 8%. Without four-phonon scattering, whose calculated rates are unsure once they are so high, the mean width would be 7.7%. The fitted force constants give no imaginary phonon.", "The solution itself came to 0.39 W/(m K), as a mean over directions. That and the figures below may be far off, and count as no values. In our tests, crystals that were too anharmonic mostly came out at 0.4 to 0.9 times their measured conductivities, but CuI at 4 times. The force constants were fitted to the forces in 62 randomly displaced supercells, with Born charges found by perturbation theory with r²SCAN.", "By direction, the solution came to 0.38 W/(m K) in the plane of a and b, and 0.43 along c.", "The heat capacity is 1.82 MJ/(m³ K). In displacements as large as classical thermal motion's, the cubic forces are 20% of the harmonic ones. The strongest bonds set that figure, which says little of a loosely held atom. Over all the modes, most of which carry little heat, the phonons' widths are on average 20.3% of their frequencies, and would be 7.7% without four-phonon scattering. Four-phonon collisions make 42% of the scattering of those that carry the heat.", "Half of the heat is carried by phonons below 30 cm⁻¹, and nine tenths below 339, in a spectrum that reaches 621 and whose widest gap runs from 361 to 470. Half is carried by free paths of over 1.6 nm, in modes that hold 1.7% of the heat capacity. Half is carried by phonons that are faster than 1.5 km/s, and half by those that live longer than 1.9 ps. These medians follow whichever modes still carry the heat, so more scattering can raise them.", "By frequency, in steps of 50 cm⁻¹ from zero, the shares of the heat are 62, 11, 7, 3, 0, 0, 12 and 3%, with 2% above 400. By branch, counted from the lowest at each wavevector, the first 6 carry 12, 27, 17, 2, 2 and 1%, and the other 60 together 39%.", "These are the 8 modes with the largest shares of the heat on this mesh of 441 wavevectors, each with its number of equivalent wavevectors, its frequency, speed and lifetime, and their joint share: branch 3 at q = (1/7, 0, 0), ×4, 15 cm⁻¹, 2.5 km/s, 10.0 ps, 5.5%; branch 2 at q = (1/7, 0, 1/9), ×8, 15 cm⁻¹, 1.7 km/s, 9.1 ps, 4.1%; branch 2 at q = (1/7, 0, 0), ×4, 11 cm⁻¹, 1.9 km/s, 12 ps, 3.6%; branch 3 at q = (1/7, 0, 1/9), ×8, 26 cm⁻¹, 3.0 km/s, 2.1 ps, 2.9%; branch 3 at q = (0, 0, 1/9), ×2, 19 cm⁻¹, 3.2 km/s, 5.8 ps, 2.7%; branch 2 at q = (1/7, 1/7, 0), ×4, 15 cm⁻¹, 1.8 km/s, 9.7 ps, 2.3%; branch 2 at q = (1/7, 1/7, 1/9), ×8, 16 cm⁻¹, 1.6 km/s, 5.1 ps, 1.7%; branch 1 at q = (1/7, 0, 1/9), ×8, 11 cm⁻¹, 1.4 km/s, 5.5 ps, 1.6%. The modes nearest Γ also stand for the longer waves that the mesh misses, so their shares, and those of the lowest frequencies, depend on the mesh. The four-phonon rates are sampled at random, so the lifetime and share of a mode that is scattered mostly that way can be far off.", "It would be 68% higher without four-phonon scattering, 1% higher with one isotope of each element, and 1% lower by relaxation times, which treat every collision as resisting the flow. Tunnelling between modes gives 55% of it, or 0.22 W/(m K), which is left out of the shares of the heat above. Our own correction for the longest sound waves, which phono3py's mesh samples poorly, gives 5% of the conductivity. In grains of 100 nm, whose walls scatter every phonon, it is 0.38 W/(m K), or 97% as much. That includes 0.22 W/(m K) of tunnelling, which was calculated again with the walls' scattering added to the modes' widths. Of the heat in those grains, tunnelling aside, half is carried below 32 cm⁻¹ and nine tenths below 340, and the lowest three branches carry 53%. With tunnelling, the conductivity within such a grain is 0.37 W/(m K) along a, 0.37 along b and 0.41 along c. Tunnelling isn't calculated again for the mean values without four-phonon scattering and with one isotope of each element, but is held at 0.22 W/(m K).", "By the fitted force constants, the lowest optical mode at Γ is 42 cm⁻¹, moving the atoms mostly perpendicular to c, with 80% of its kinetic energy on Cs (65% on Cs1 and 15% on Cs2) and 12% on F; and the lowest mode of the waves that double the cell, at M, is 5 cm⁻¹, moving the atoms mostly perpendicular to c, with 74% of its kinetic energy on Cs (58% on Cs1 and 16% on Cs2) and 26% on F (13% on F3 and 12% on F2). Under 40 cm⁻¹ the fit can be off by tens of cm⁻¹, and can hide a weak instability. A mode can be low because its atoms are heavy, so these shares needn't show which atom is held most loosely.", "At 300 K its phonons are strongly damped. Heat then also shifts their frequencies, which is left out, and can change the value by a third or more.", "In its harmonic spectrum, by frozen waves, a mode at Γ or on the zone's boundary is too soft, beside the calculation's noise, to be sure of its frequency or that it's real."]}, "run_times": {"this_property": ["Drawing of randomly displaced supercells: 3 s on 4 vCPUs (AMD EPYC).", "r²SCAN single point, 62 runs: from 6 s (88 atoms, 2 k-points) to 32 s (110 atoms, 2×2×2 k-mesh) on 16 vCPUs (AMD EPYC), summing to 14 min.", "r²SCAN single point, 4 runs (66 atoms, 2 k-points): 17 to 22 s each on 4 vCPUs (AMD EPYC), summing to 81 s.", "r²SCAN DFPT permittivity and Born charges with their ground state (22 atoms, 24 k-points, further k-points of its own for the field's response): 14 s on 16 vCPUs (AMD EPYC).", "phono3py and FourPhonon, phonon Boltzmann transport with three-phonon scattering and randomly sampled four-phonon processes, after a fit of force constants to given forces (22 atoms, 441 three-phonon q-points): 4.6 min on 16 vCPUs (AMD EPYC).", "Together these used 5.2 vCPU-hours."]}}